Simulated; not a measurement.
{"formula": "Rb2CdU3S8", "space_group": "R3m", "property": "refractive index and optical absorption", "method": {"name": "r²SCAN+rVV10 by independent particles, moved to HSE06's gap, without excitons, local fields, phonons or spin–orbit coupling", "program": "dft", "known_error": "We have no test on magnets, and in our tests on 54 other crystals with direct gaps over 1.2 eV, it missed the refractive index measured below the gap by 3% on average."}, "notes": ["Spin–orbit coupling, which is left out, splits a partly filled f shell, and may change the gap and this spectrum markedly.", "The onsets share the error of HSE06's gap. We have no test on such magnets, and in our tests on four magnetic dioxides of actinides HSE06 missed the measured gap by 0.3 eV on average.", "Coordinates of k are in the reciprocal axes of the conventional cell.", "The remaining notes are on the crystal's structure and ground state.", "A partly filled 5f shell has several states in r²SCAN, and a calculation can end in one that is up to 0.1 eV per atom above the lowest, with another gap and another ranking of the magnetic orders.", "The ground state's moments on uranium are the spins alone, without the orbital moments that spin–orbit coupling brings. The real moments on uranium, and their order, may be quite different, or they may vanish.", "r²SCAN puts the filled 5f levels of uranium too high and the empty ones too low, so the real gap may be much wider than r²SCAN's.", "r²SCAN+rVV10 can choose the wrong magnetic order, or give one to a crystal that really has none."], "caution": "Some of these results are doubtful; see the notes after them.", "structure": {"cell": {"a": 7.997, "c": 24.281}, "sites": [["Rb", "3a", 0, 0, 0], ["Rb", "3a", 0, 0, 0.3499], ["Cd", "3a", 0, 0, 0.5105], ["U", "9b", 0.1653, 0.8347, 0.8315], ["S", "3a", 0, 0, 0.2215], ["S", "3a", 0, 0, 0.7722], ["S", "9b", 0.163, 0.837, 0.1064], ["S", "9b", 0.1728, 0.8272, 0.5602]], "relaxed_in": "r²SCAN+rVV10", "starting_structure": "a calculated one from the Alexandria database"}, "values": {"refractive_index_at_long_wavelengths": 2.29, "electronic_permittivity": 5.26, "refractive_index_at_589_nm": 2.93, "refractive_index_at_589_nm_by_polarisation": {"across c": 3.3, "along c": 1.99}, "birefringence_at_long_wavelengths": 0.52, "birefringence_at_589_nm": 1.311, "abbe_number": null, "onset_of_direct_absorption_at_1_per_μm_eV": 2.23, "onset_above_band_gap_eV": 0.07, "onset_of_direct_absorption_at_10_per_μm_eV": 2.33, "direct_absorption_at_589_nm_per_μm": 0, "efficiency_of_an_ideal_solar_cell_0.5_μm_thick_by_direct_absorption_percent": 17.7}, "ground_state": {"method": "r²SCAN+rVV10", "program": "dft", "energy_above_hull_meV_per_atom": 51, "magnetic_order": "ferromagnetic", "kind_of_order_is_decided_in_this_method": false}, "notes_on_the_results": {"notes": ["Every transition is moved up by 1.79 eV, which makes the least direct gap 2.16 eV, as in HSE06. That is also its band gap.", "The transition across r²SCAN+rVV10's least direct gap, at a point near k = (0.34, 0.34, 0), is forbidden or nearly so: its Kane energy 2|p|²/m is under 0.01 eV. No transition at that point up to 3.0 eV higher has a mean Kane energy of 1 eV.", "Some polarisation reaches 1 per μm at 2.21 eV, and at 3.00 eV all of them do, a spread of 0.79 eV. By axis, it is first reached at 2.21 eV across c and 3.00 eV along c.", "Up to 9 eV, the mean ε₂, smoothed by 0.1 eV, has peaks of 11 at 2.4 eV and 5.4 at 5.5 eV.", "The mean index doesn't rise from 656 nm to 486, where it is 2.65 and 1.89, so it has no Abbe number.", "Sunlight (AM1.5G) offers 11.4 mA/cm² above the band gap of 2.16 eV, of which a film 500 nm thick on a mirror, with no reflection at its front, absorbs 10.3. With only the radiative loss of a perfect absorber with that gap, a film's efficiency would be 17.7%. That is as uncertain as the absorption near the edge.", "The shift exceeds the gap that it corrects, so the strength of the absorption near the edge is uncertain. Where that absorption is strong, the index is uncertain too, even at long wavelengths. In a magnet one shift for all transitions is crude, and those within an ion's own shell, which colour many such crystals, are missing. With uranium, spin–orbit coupling could lower the edge by anything from almost nothing to about 1.2 eV, and no value from this spectrum is corrected for that. If p, d or f levels of uranium form a band edge, spin–orbit coupling mixes them, which can brighten a weak or forbidden transition, though not one that parity forbids, and can shrink the spread between polarisations. r²SCAN+rVV10 misplaces the f levels of uranium, so the transitions from or to them are unreliable.", "The remaining notes are on the crystal's structure and ground state.", "The magnetic order is undecided, since the lowest states are too close to rank with confidence."]}, "run_times": {"this_property": ["HSE06 single point with band energies, 2 runs (14 atoms, 16 k-points, bands at 4 k-points, spin-polarised): 10 to 19 min each on 16 vCPUs (Intel Xeon).", "PBEsol+U single point, 2 runs (14 atoms, 2×2×2 k-mesh, spin-polarised): 33 s to 4.7 min each on 4 vCPUs (Intel Xeon).", "PBEsol+U search for the lowest filling of the orbitals (14 atoms, 2×2×2 k-mesh, spin-polarised, light settings): 9.3 min on 4 vCPUs (Intel Xeon).", "r²SCAN+rVV10 single point with independent-particle optics, 2 runs (14 atoms, 98 k-points, spin-polarised): 2.4 min (1 k-point for the optics, 55 empty bands) and 11 min (114 empty bands, k·p interpolation between the k-points) on 16 vCPUs (Intel Xeon).", "Together these used 12 vCPU-hours."]}}